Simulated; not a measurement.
{"formula": "Zr2NiIr2CuAl2", "space_group": "P-4m2", "property": "magnetic moments under pressure", "method": {"name": "r²SCAN, from cells of slightly less and more volume with the shape and atoms relaxed, at 0 K", "program": "dft", "known_error": "In our tests of r²SCAN on three strongly magnetic metals, the net moment's fall with pressure was within 12% of the measured one in two of them, but three times too small in YFe₂, and in 29 crystals whose d ln m/d ln V was 1 or more, another meta-GGA found no magnetic order in half, and typically differed by a factor of two in the rest."}, "notes": ["The values leave out spin–orbit coupling."], "caution": "The crystal's structure or ground state is in some doubt; see the notes after the results.", "values": {"log_moment_slope_with_log_volume": 0.74, "hydrostatic_bulk_modulus_GPa": 184}, "structure": {"cell": {"a": 4.426, "c": 6.272}, "sites": [["Zr", "2g", 0, 0.5, 0.2487], ["Ni", "1a", 0, 0, 0], ["Ir", "1b", 0.5, 0.5, 0], ["Ir", "1d", 0, 0, 0.5], ["Cu", "1c", 0.5, 0.5, 0.5], ["Al", "2g", 0, 0.5, 0.7509]], "relaxed_in": "r²SCAN", "starting_structure": "a calculated one from the Open Quantum Materials Database"}, "ground_state": {"method": "r²SCAN", "program": "dft", "energy_above_hull_meV_per_atom": 48, "magnetic_order": "antiferromagnetic"}, "notes_on_the_results": {"notes": ["With 2% less and more volume (steps of 0.02 in ln V), and the shape and atoms relaxed, in the same magnetic order, the pressure changes by +3.85 and −3.53 GPa, which is a bulk modulus of 184 GPa. Each 1% of volume changes a by 0.33% and c by 0.34%.", "The integral of the spin density's size, which is 0.17 μB per atom, changes by −1.52% when squeezed and by +1.44% when stretched, so d ln m/d ln V is 0.74.", "The remaining notes are on the crystal's structure and ground state.", "Only some starts reach its moments, and DFT often gives such a metal moments that the real one lacks, so this one's may not be real."]}, "run_times": {"this_property": ["r²SCAN relaxation in a fixed cell, 8 runs (16 atoms, 384 k-points, spin-polarised): from 77 s (1 step) to 3.7 min (4 steps) on 16 vCPUs, summing to 18 min."]}}